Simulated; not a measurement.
{"formula": "Ba2SrTeO6", "space_group": "R-3", "property": "refractive index and optical absorption", "method": {"name": "r²SCAN by independent particles, moved to HSE06's gap, without excitons, local fields, phonons or spin–orbit coupling", "program": "dft", "known_error": "In our tests on 54 crystals with direct gaps over 1.2 eV, it missed the refractive index measured below the gap by 3% on average, while Abbe numbers were about a quarter too high, and absorption near the edge was often only half the measured."}, "notes": ["If p, d or f levels of Te form a band edge, spin–orbit coupling mixes them, which can brighten a weak or forbidden transition, though not one that parity forbids.", "The remaining notes are on the crystal's structure and ground state.", "The gap in r²SCAN is typically 20 to 30% too narrow, by our tests."], "structure": {"cell": {"a": 6.113, "c": 14.745}, "sites": [["Ba", "6c", 0, 0, 0.2516], ["Sr", "3a", 0, 0, 0], ["Te", "3b", 0, 0, 0.5], ["O", "18f", 0.0399, 0.4721, 0.2422]], "relaxed_in": "r²SCAN", "starting_structure": "a calculated one from the Materials Project"}, "values": {"refractive_index_at_long_wavelengths": 1.87, "electronic_permittivity": 3.49, "refractive_index_at_589_nm": 1.9, "refractive_index_at_589_nm_by_polarisation": {"across c": 1.9, "along c": 1.89}, "birefringence_at_long_wavelengths": 0.012, "birefringence_at_589_nm": 0.013, "abbe_number": 47, "onset_of_direct_absorption_at_1_per_μm_eV": 5.9, "onset_above_band_gap_eV": 0.62, "onset_of_direct_absorption_at_10_per_μm_eV": 6.36, "direct_absorption_at_589_nm_per_μm": 0, "efficiency_of_an_ideal_solar_cell_0.5_μm_thick_by_direct_absorption_percent": 0.0}, "ground_state": {"method": "r²SCAN", "program": "dft", "energy_above_hull_meV_per_atom": 0, "magnetic_order": "none"}, "notes_on_the_results": {"notes": ["Every transition is moved up by 1.03 eV, which makes the least direct gap 5.41 eV, as in HSE06. The band gap in HSE06 is 5.28 eV, and without phonons nothing is absorbed between the two.", "The transition across r²SCAN's least direct gap, at Γ, is forbidden or nearly so: its Kane energy 2|p|²/m is under 0.01 eV. The first transition at that point whose mean Kane energy is 1 eV or more lies 0.57 eV higher.", "Direct absorption that is under 1 per μm, but can still matter in a thick piece, begins at the least direct gap of 5.41 eV.", "The polarisations' onsets lie close together: their spread, from where one reaches 1 per μm to where all do, is 0.02 eV.", "Up to 12 eV, the mean ε₂, smoothed, has peaks of 2.3 at 7.1 eV, 6.0 at 8.8 eV and 4.8 at 10.4 eV.", "The onsets share the error of HSE06's gap. In our tests on crystals other than halides to which it gave 4 to 6 eV, HSE06 missed 14 measured band gaps by 0.4 eV on average, nearly always too narrow, and 28 edges of absorption by as much, either way."]}, "run_times": {"this_property": ["HSE06 single point with band energies (10 atoms, 3×3×3 k-mesh, bands at 4 k-points): 32 s on 16 vCPUs (AMD EPYC).", "r²SCAN single point with independent-particle optics, 2 runs (10 atoms, 5×5×5 k-mesh): 13 s (1 k-point for the optics, 34 empty bands) and 5.9 min (49 empty bands) on 4 vCPUs (Intel Xeon).", "Together these used 33 vCPU-minutes."]}}